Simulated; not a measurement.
{"formula": "GdCuW2O8", "space_group": "P-1", "property": "relaxed structure and formation energy", "method": {"name": "r²SCAN", "program": "dft", "known_error": "On oxides and halides in our tests, it missed measured formation enthalpies by 0.07 eV per atom and volumes by 1% on average. Its competing phases and elements may have used any of our builds. Put on one zero, their energies agreed within 0.13 meV per atom in nine of ten, but about one magnetic run in fifty ended in another state."}, "notes": ["The values with spin–orbit coupling rest on a further run, with no atom moved and the spins started along c. All the others leave it out.", "The hull is built from a list of measured and predicted phases of these elements, in the same method. Most of those were relaxed by a learned potential and then loosely by DFT, which in a few left the potential's cell as it was.", "In our tests the cohesive energies of 22 transition metals missed by 0.4 eV per atom on average, and a compound carries its elements' errors in proportion.", "A label such as W1 counts that element's sites, in the structure's order.", "Our list of phases has no other structure of this formula, so none was compared.", "r²SCAN binds monovalent Cu in oxides too weakly against divalent Cu and the metal, by about 0.1 eV for each Cu atom in our test against measurement. So it makes Cu₂O unstable against CuO and Cu, though the real one is stable.", "The gap in r²SCAN is typically 20 to 30% too narrow, by our tests.", "r²SCAN can choose the wrong magnetic order, or give one to a crystal that really has none."], "caution": "Some of these results are doubtful; see the notes after them.", "values": {"formation_energy_eV_per_atom": -2.438, "energy_above_hull_meV_per_atom": 21, "cohesive_energy_eV_per_atom": 6.32, "band_gap_eV": 1.54, "gap_is_direct": false, "least_direct_gap_eV": 1.58, "density_g_per_cm3": 7.9, "volume_Å3_per_atom": 12.55, "magnetic_order": "ferromagnetic", "kind_of_order_is_decided_in_this_method": false, "net_moment_μB_per_formula_unit": 7.0, "formation_energy_with_spin_orbit_eV_per_atom": -2.428, "band_gap_with_spin_orbit_eV": 1.48, "dimensions_of_bonding": 3, "is_polar": false, "nearest_neighbours_Å": {"W–O": 1.75, "Cu–O": 1.94, "Gd–O": 2.29}, "neighbours": {"Gd": "8 O at 2.29 to 2.56 Å", "Cu": "4 O (3 at 1.94 to 2.03 and 1 at 2.37 Å) and 1 W at 2.71 Å [CuO₄, with angles of 78 to 135°]", "W1": "6 O at 1.78 to 2.14 Å and 1 Cu at 2.71 Å [WO₆ octahedron, uneven bonds, angles 72 to 109°]", "W2": "6 O (5 at 1.75 to 2.02 and 1 at 2.33 Å) [WO₆ octahedron, uneven bonds, angles 74 to 107°]", "O1 and O7": "1 W at 1.80 to 1.84 Å, 1 Cu at 1.94 to 2.03 Å (W–O–Cu 89 to 138°) and 1 Gd at 2.45 to 2.54 Å", "O2": "2 W at 1.95 and 2.05 Å (107° apart) and 1 Gd at 2.34 Å", "O3": "1 W at 1.78 Å, 1 Gd at 2.29 Å and 1 Cu at 2.37 Å", "O4": "1 W at 1.81 Å and 2 Gd at 2.33 and 2.56 Å", "O5": "1 W at 1.75 Å and 1 Gd at 2.47 Å", "O6": "2 W at 1.88 and 2.13 Å (113° apart) and 1 Gd at 2.36 Å", "O8": "1 Cu at 2.01 Å and 3 W (1 at 2.02, 1 at 2.14 and 1 at 2.33 Å)"}, "shortest_distances_of_other_pairs_Å": {"W–W": 3.21, "Gd–W": 3.42, "Gd–Cu": 3.82}, "lowest_mixture_of_other_formulas": [{"formula": "Gd2W3O12", "space_group": "C2/c", "share_of_atoms": 0.708, "formation_energy_eV_per_atom": -2.836, "structure_is_from": "the Materials Project"}, {"formula": "WO3", "space_group": "Pbcn", "share_of_atoms": 0.167, "formation_energy_eV_per_atom": -2.313, "structure_is_from": "the Materials Project"}, {"formula": "CuO", "space_group": "C2/c", "share_of_atoms": 0.083, "formation_energy_eV_per_atom": -0.771, "structure_is_from": "the Materials Project"}, {"formula": "Cu", "share_of_atoms": 0.042}], "energy_above_that_mixture_meV_per_atom": 21}, "measured": ["Measured at an unlisted temperature: a = 7.150 Å, b = 7.293 Å, c = 7.344 Å, α = 114.56°, β = 116.18° and γ = 90.87° (Müller-Buschbaum and Sedello, Journal of Alloys and Compounds, 1994; COD 2002706). The relaxed volume is 0.7% smaller. In the measured cell, the relaxed fractional coordinates put every atom within 0.24 Å of its measured place. One Cu atom's 3 nearest O in the measured crystal lie at a mean of 2.08 Å, and in the relaxed one the same atoms lie at a mean of 1.99 Å. Either the calculation or the measurement may be at fault, since published coordinates are often much less sure than the cell.", "Measured: volume 12.63 Å³/atom (diffraction)."], "structure": {"cell": {"a": 7.018, "b": 7.282, "c": 7.394, "alpha": 114.45, "beta": 115.82, "gamma": 90.59}, "sites": [["Gd", "2i", 0.1767, 0.2849, 0.4512], ["Cu", "2i", 0.2735, 0.6835, 0.0588], ["W", "2i", 0.2521, 0.2957, 0.0189], ["W", "2i", 0.3524, 0.8926, 0.7055], ["O", "2i", 0.0304, 0.3072, 0.0822], ["O", "2i", 0.1363, 0.9845, 0.8017], ["O", "2i", 0.172, 0.3351, 0.7756], ["O", "2i", 0.1807, 0.6349, 0.558], ["O", "2i", 0.2868, 0.9821, 0.504], ["O", "2i", 0.3842, 0.1827, 0.2616], ["O", "2i", 0.4489, 0.5432, 0.2419], ["O", "2i", 0.4845, 0.8288, 0.0171]], "relaxed_in": "r²SCAN", "before_relaxation": {"source": "a measured one from the Crystallography Open Database", "space_group": "P-1", "cell": {"a": 7.15, "b": 7.293, "c": 7.344, "alpha": 114.56, "beta": 116.18, "gamma": 90.87}, "sites": [["Gd", "2i", 0.179, 0.2783, 0.4442], ["Cu", "2i", 0.2595, 0.7118, 0.0551], ["W", "2i", 0.2652, 0.2982, 0.0228], ["W", "2i", 0.3476, 0.8863, 0.6999], ["O", "2i", 0.047, 0.305, 0.085], ["O", "2i", 0.139, 0.981, 0.796], ["O", "2i", 0.18, 0.346, 0.784], ["O", "2i", 0.184, 0.631, 0.552], ["O", "2i", 0.282, 0.979, 0.499], ["O", "2i", 0.389, 0.177, 0.26], ["O", "2i", 0.454, 0.544, 0.249], ["O", "2i", 0.487, 0.829, 0.014]]}}, "notes_on_the_results": {"notes": ["DFT reaches this structure both by itself and after a learned potential has taken the relaxation's first steps. No distortion of lower symmetry was looked for, except any that an order of spins or orbitals brings, so the crystal may be unstable against one.", "The lowest orders that were compared lie within 1 meV per magnetic atom of each other, so in this method the crystal would order only below about 10 K, if at all, unless other pairs of spins couple more strongly.", "Through its 8 O, Gd shares edges with 1 Gd and 2 W, and corners with 3 Cu and 6 W. Through its 4 O, Cu shares an edge with 1 W, and corners with 3 Gd and 4 W. Through its 6 O, W1 shares edges with 1 Gd, 1 Cu and 2 W, and corners with 3 Gd and 2 Cu. Through its 6 O, W2 shares edges with 1 Gd and 3 W, and corners with 3 Gd and 2 Cu.", "The formation energy is relative to ferromagnetic hcp Gd, fcc Cu, bcc W and O₂ molecules.", "The magnetic order is undecided, since the lowest states are too close to rank with confidence.", "The band gap runs from the top of the valence bands at the zone-boundary point k = (0, 0.5, −0.5) in the majority spin to the bottom of the conduction bands at a point near k = (0.06, −0.13, 0.49) in the other. The least direct gap within one spin lies at a point near k = (0, 0.17, −0.57). Here k is in the reciprocal axes of the conventional cell."]}, "run_times": {"relaxation_and_ground_state": ["The learned potential PET-OMat, first guess at the structure, which DFT may not use (24 atoms): 13 s on 4 vCPUs (AMD EPYC).", "r²SCAN single point, 26 runs (spin-polarised): from 10 s (24 atoms, 36 k-points, light settings) to 61 s (24 atoms, 150 k-points) on 16 vCPUs (AMD EPYC), summing to 10 min.", "r²SCAN relaxation, 2 runs (24 atoms, spin-polarised): 24 s (3×3×3 k-mesh, 7 steps) and 36 s (36 k-points, 8 steps) on 16 vCPUs (AMD EPYC).", "r²SCAN single point with band energies, 4 runs (24 atoms, spin-polarised): from 17 s (3×3×3 k-mesh, bands at 20 k-points) to 77 s (150 k-points, bands at 126 k-points) on 16 vCPUs (AMD EPYC), summing to 3.1 min.", "r²SCAN+SOC single point with band energies (24 atoms, 3×3×3 k-mesh, bands at 20 k-points): 3.5 min on 16 vCPUs (AMD EPYC).", "Together these used 4.8 vCPU-hours."]}}